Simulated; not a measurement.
{"formula": "CsCeGeS4", "space_group": "P2_1/m", "property": "effective masses", "method": {"name": "r²SCAN+rVV10 without spin–orbit coupling or phonons, as the bare bands' conductivity masses, averaged over each edge's carriers at 300 K", "program": "The DFT code and BoltzTraP2 26.3.1"}, "notes": ["A carrier's mass is the harmonic mean over directions.", "The distance to the next band is the least at one k-point, among the states within 0.1 eV of the edge.", "The masses are averaged over magnetic domains.", "The moments are held in their order, which a real crystal may have lost at 300 K. Another order, even of nearly the same energy, can halve or double a heavy mass.", "Values are capped at 50 mₑ. A heavier mass is only rough, and the interpolation's noise can make it far too light.", "The remaining notes are on the crystal's structure and ground state.", "r²SCAN leaves the 4f electron of trivalent Ce at the Fermi level, which can make an insulator a metal. A partly filled 4f shell has several states in r²SCAN, and a calculation can end in one that is up to 0.1 eV per atom above the lowest.", "r²SCAN+rVV10 can choose the wrong magnetic order, or give one to a crystal that really has none."], "caution": "Some of these results are doubtful; see the notes after them.", "values": {"electron_mass_mₑ": "over 50", "electron_masses_by_direction_mₑ": {"along b": "over 50", "along a": "over 50", "normal to the ab plane": "over 50"}, "electron_density_of_states_mass_mₑ": 28, "effective_density_of_conduction_states_at_300_K_per_cm3": 3.7e+21, "distance_to_the_next_conduction_band_of_its_spin_eV": 0.01, "hole_mass_mₑ": "over 50", "hole_masses_by_direction_mₑ": {"along b": "over 50", "along a": "over 50", "normal to the ab plane": "over 50"}, "hole_density_of_states_mass_mₑ": 22, "effective_density_of_valence_states_at_300_K_per_cm3": 2.6e+21, "distance_to_the_next_valence_band_of_its_spin_eV": 0.02}, "structure": {"cell": {"a": 6.571, "b": 6.722, "c": 9.408, "beta": 108.88}, "sites": [["Cs", "2e", 0.2334, 0.25, 0.4375], ["Ce", "2e", 0.2646, 0.25, 0.9503], ["Ge", "2e", 0.7074, 0.25, 0.8261], ["S", "2e", 0.9038, 0.25, 0.6776], ["S", "2e", 0.9106, 0.25, 0.0657], ["S", "4f", 0.4861, 0.5067, 0.7923]], "relaxed_in": "r²SCAN+rVV10", "starting_structure": "a calculated one from the Alexandria database"}, "ground_state": {"method": "r²SCAN+rVV10", "program": "dft", "energy_above_hull_meV_per_atom": 6, "magnetic_order": "antiferromagnetic"}, "notes_on_the_results": {"notes": ["Electrons: 94 mₑ along b, 230 along a and 1800 normal to the ab plane, with a harmonic mean of 190. Their density-of-states mass, with all bands and valleys, is 27.7 mₑ. At the edge's own wavevector, the next band of its spin lies 0.01 eV higher. Among the states within 0.1 eV of the edge, that vertical distance is no smaller.", "Holes: 510 mₑ along b, 550 along a and 8800 normal to the ab plane, with a harmonic mean of 770. Their density-of-states mass, with all bands and valleys, is 22.2 mₑ. At the edge's own wavevector, the next band of its spin lies 0.04 eV lower. Among the states within 0.1 eV of the edge, that vertical distance falls to about 0.02 eV.", "HSE06 puts a band edge in another valley, so the masses may differ from these.", "The gap of these bands, 1.00 eV, is well under HSE06's, 3.26, so their edges may be other states than the real ones, or have other shapes.", "The conduction band may be cerium's 4f, which r²SCAN misplaces.", "The magnetic cell is twice as large as the crystal's primitive cell. That folds the bands, so the next band can be the same one, brought from another wavevector.", "The interpolation failed our checks on a uniform k-mesh of 75 points, so these masses are from one of 600, with any finer points near the band edges.", "The remaining notes are on the crystal's structure and ground state.", "The crystal lies 6 meV per atom above another structure of this formula, one built by analogy with a form of CsSmGeS₄, in space group P2_12_12_1.", "Beside the open 4f shell of trivalent Ce, the gap in r²SCAN+rVV10 usually opens at the 4f levels, and one of this size was typically a third of HSE06's in our tests."], "on_the_method": {"known_error": "We have no test on magnets or on bands as narrow as its electrons' and holes', whose masses depend strongly on the functional, and whose real carriers often hop as small polarons."}}, "run_times": {"this_property": ["r²SCAN+rVV10 single point with band energies, 16 runs (28 atoms, 48 k-points, spin-polarised): from 84 s (bands at 1 k-point) to 8.6 min (bands at 320 k-points) on 16 vCPUs (Intel Xeon), summing to 74 min.", "BoltzTraP2, band interpolation and Boltzmann transport, 3 runs (28 atoms, 18 bands): from 4 s (64 irreducible k-points) to 7 s (988 irreducible k-points) on 4 vCPUs, summing to 15 s.", "Together these used 20 vCPU-hours."]}}